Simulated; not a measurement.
{"formula": "Nb(S2)(P2S6)", "space_group": "Cmce", "property": "dielectric response", "method": {"name": "r²SCAN perturbation theory for the field, and r²SCAN+rVV10 finite displacements for the vibrations, at 0 K", "program": "dft", "known_error": "In our tests against measurements, in r²SCAN, electronic permittivities under 5, in transition metals' compounds, were typically 10% off (4 crystals), and static ones under 20 were 4% off (85, mostly measured at room temperature)."}, "notes": ["The indices and the reflectance, at normal incidence, hold well below the gap and above the vibrations, and the polarisability is by Clausius and Mossotti's relation. A single permittivity is a mean over directions, and the single index and the reflectance follow from the mean electronic permittivity. The principal indices are listed lowest first, and the birefringence is their spread.", "Tensors have x along a and y in the plane of a and b, and a Born tensor is that of the atom at its site's listed position, with a row for each direction of the field. An element's sites are numbered in the structure's order.", "The listed frequencies are harmonic, at Γ and transverse, with each degenerate set given once. Stability away from Γ wasn't calculated.", "The remaining notes are on the crystal's structure and ground state.", "A real form can lie above another if it is made at high pressure or temperature. DFT can also misrank two forms, as r²SCAN puts rutile above anatase, and hcp Co above bcc.", "The gap in r²SCAN+rVV10 is typically 20 to 30% too narrow, by our tests."], "structure": {"cell": {"a": 20.206, "b": 11.619, "c": 9.576}, "sites": [["Nb", "8d", 0.0705, 0, 0], ["P", "16g", 0.1889, 0.1862, 0.0162], ["S", "8f", 0, 0.014, 0.7845], ["S", "8f", 0, 0.143, 0.1253], ["S", "16g", 0.113, 0.1896, 0.8822], ["S", "16g", 0.1668, 0.0754, 0.1673], ["S", "16g", 0.2178, 0.1476, 0.5778]], "relaxed_in": "r²SCAN+rVV10", "starting_structure": "a measured one from the Crystallography Open Database"}, "values": {"static_permittivity": 5.95, "electronic_permittivity": 4.77, "ionic_permittivity": 1.19, "refractive_index": 2.18, "principal_refractive_indices": [1.92, 2.185, 2.417], "birefringence": 0.497, "reflectance_below_the_gap": 0.138, "electronic_polarisability_Å3_per_formula_unit": 37.3, "static_permittivity_tensor": [[7.59, 0, 0], [0, 6.18, 0], [0, 0, 4.09]], "electronic_permittivity_tensor": [[5.84, 0, 0], [0, 4.77, 0], [0, 0, 3.69]], "born_charges_e": [{"site": "Nb", "mean": 1.53, "tensor": [[2.28, 0, 0], [0, 1.73, 0.22], [0, -0.02, 0.58]]}, {"site": "P", "mean": 2.64, "tensor": [[3.82, 1.81, -0.02], [2.28, 2.61, -0.45], [0.06, -0.19, 1.49]]}, {"site": "S1", "mean": -0.15, "tensor": [[-0.21, 0, 0], [0, 0.12, -0.03], [0, 0.27, -0.37]]}, {"site": "S2", "mean": -0.3, "tensor": [[-0.31, 0, 0], [0, -0.56, -0.07], [0, -0.51, -0.02]]}, {"site": "S3", "mean": -0.99, "tensor": [[-1.46, -0.52, -0.37], [-0.67, -0.88, -0.04], [-0.25, 0.07, -0.62]]}, {"site": "S4", "mean": -1.18, "tensor": [[-1.35, -0.89, -0.14], [-0.68, -1.34, 0.3], [0.03, 0.28, -0.85]]}, {"site": "S5", "mean": -1.01, "tensor": [[-1.88, 0.79, 0.19], [1.04, -1.03, -0.14], [0.14, 0.17, -0.12]]}], "infrared_active_frequencies_cm-1": [24, 34, 44, 54, 57, 81, 93, 104, 127, 132, 136, 155, 157, 160, 162, 175, 180, 183, 184, 197, 197, 202, 233, 251, 252, 260, 273, 274, 288, 302, 341, 341, 352, 353, 386, 387, 389, 539, 540, 545, 555, 560, 564, 577, 578, 620, 626, 633], "permittivity_that_each_adds": [0.04, 0.03, 0.0, 0.02, 0.0, 0.02, 0.01, 0.0, 0.0, 0.0, 0.0, 0.01, 0.0, 0.0, 0.01, 0.0, 0.02, 0.05, 0.0, 0.0, 0.0, 0.0, 0.0, 0.0, 0.03, 0.06, 0.05, 0.0, 0.14, 0.07, 0.0, 0.04, 0.0, 0.01, 0.05, 0.0, 0.1, 0.04, 0.01, 0.04, 0.0, 0.09, 0.18, 0.0, 0.0, 0.0, 0.03, 0.01], "other_optical_frequencies_cm-1": [41, 45, 56, 62, 74, 83, 85, 91, 100, 102, 109, 112, 122, 126, 137, 137, 147, 147, 152, 154, 155, 157, 166, 167, 177, 181, 182, 185, 194, 202, 205, 219, 227, 232, 233, 233, 233, 233, 238, 240, 244, 246, 261, 280, 280, 287, 290, 291, 302, 317, 318, 319, 322, 324, 326, 329, 332, 333, 335, 367, 368, 369, 370, 388, 431, 432, 432, 433, 541, 570, 584, 586, 610, 613, 614, 618, 628, 629, 629, 632, 638], "highest_polar_longitudinal_frequency_cm-1": 637}, "ground_state": {"method": "r²SCAN+rVV10", "program": "dft", "energy_above_hull_meV_per_atom": 10, "magnetic_order": "none"}, "notes_on_the_results": {"notes": ["Light that passes straight through the layers has indices of 2.185 and 2.417, which differ by 0.232.", "For a field straight across the layers the static permittivity is 4.09. Of the 1.19 that the ions add to the mean permittivity, 0.18 comes from the vibration at 564 cm⁻¹ (kinetic energy 55% P and 45% S), 0.14 from that at 288 cm⁻¹ (94% S) and 0.10 from that at 389 cm⁻¹ (85% S and 14% P). The polar vibrations' mean frequency, weighted by what each adds and taken over inverse squares, is 147 cm⁻¹. That leaves out those under 34 cm⁻¹, which together add only 0.04.", "The lowest optical vibration's kinetic energy is 77% S, 12% P and 11% Nb, and the highest one's 62% P and 38% S.", "The structure's symmetry forbids piezoelectricity.", "The remaining notes are on the crystal's structure and ground state.", "The crystal lies 10 meV per atom above another structure of this formula, a measured one (COD 1536801) in space group P-4n2."]}, "run_times": {"this_property": ["r²SCAN+rVV10 finite-difference Γ-point phonons with their ground state (44 atoms, 16 k-points): 6.4 min on 16 vCPUs (AMD EPYC).", "r²SCAN DFPT permittivity and Born charges with their ground state (44 atoms, 16 k-points, further k-points of its own for the field's response): 50 s on 16 vCPUs (AMD EPYC).", "Together these used 1.9 vCPU-hours."]}}